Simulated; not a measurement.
{"formula": "La3Co2Ga4", "space_group": "C2/m", "property": "magnetic moments under pressure", "method": {"name": "r²SCAN, from cells of slightly less and more volume with the shape and atoms relaxed, at 0 K", "program": "dft", "known_error": "In our tests of r²SCAN on three strongly magnetic metals, the net moment's fall with pressure was within 12% of the measured one in two of them, but three times too small in YFe₂, and in 29 crystals whose d ln m/d ln V was 1 or more, another meta-GGA found no magnetic order in half, and typically differed by a factor of two in the rest."}, "notes": ["The remaining notes are on the crystal's structure and ground state.", "r²SCAN puts the magnetic metals Cr, Fe and Co too low in energy beside many of their compounds, so one that has been made can seem unstable, most of all where that element is among its competing phases.", "r²SCAN can give a metal moments that are too large, or that the real one lacks, and can choose the wrong order."], "caution": "The crystal's structure or ground state is in some doubt; see the notes after the results.", "structure": {"cell": {"a": 10.494, "b": 4.52, "c": 8.365, "beta": 99.58}, "sites": [["La", "2a", 0, 0, 0], ["La", "4i", 0.3883, 0, 0.3024], ["Co", "4i", 0.3077, 0, 0.6294], ["Ga", "4i", 0.1108, 0, 0.4167], ["Ga", "4i", 0.2831, 0, 0.912]], "relaxed_in": "r²SCAN", "starting_structure": "a calculated one from the Alexandria database"}, "values": {"log_moment_slope_with_log_volume": 1.52, "hydrostatic_bulk_modulus_GPa": 60.8}, "ground_state": {"method": "r²SCAN", "program": "dft", "energy_above_hull_meV_per_atom": 97, "magnetic_order": "antiferromagnetic"}, "notes_on_the_results": {"notes": ["With 2% less and more volume (steps of 0.02 in ln V), and the shape and atoms relaxed, in the same magnetic order, the pressure changes by +1.27 and −1.16 GPa, which is a bulk modulus of 60.8 GPa. Each 1% of volume changes a by 0.41%, b by 0.19% and c by 0.46%, and the angles too.", "The integral of the spin density's size, which is 0.47 μB per atom, changes by −3.20% when squeezed and by +2.88% when stretched, so d ln m/d ln V is 1.52.", "The remaining notes are on the crystal's structure and ground state.", "In its magnetic order, a distortion shifts atoms by up to 0.04 Å, which is averaged out in the structure that is given."]}, "run_times": {"this_property": ["r²SCAN relaxation in a fixed cell, 11 runs (18 atoms, 240 k-points, spin-polarised): from 49 s (1 step) to 5.8 min (4 steps) on 16 vCPUs, summing to 41 min."]}}